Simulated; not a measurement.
{"formula": "InGa2AlS6", "space_group": "C2/c", "property": "refractive index and optical absorption", "method": {"name": "r²SCAN by independent particles, moved to HSE06's gap, without excitons, local fields, phonons or spin–orbit coupling", "program": "dft", "known_error": "In our tests on 54 crystals with direct gaps over 1.2 eV, it missed the refractive index measured below the gap by 3% on average, while Abbe numbers were about a quarter too high, and absorption near the edge was often only half the measured."}, "notes": ["The onsets share the error of HSE06's gap. In our tests on 150 semiconductors to which it gave 1 to 4 eV, HSE06 missed the measured gap by 0.3 eV on average, and was up to about 1 eV too narrow in ionic ones.", "The remaining notes are on the crystal's structure and ground state.", "The gap in r²SCAN is typically 20 to 30% too narrow, by our tests."], "values": {"refractive_index_at_long_wavelengths": 2.5, "electronic_permittivity": 6.25, "refractive_index_at_589_nm": 2.66, "refractive_index_at_589_nm_by_polarisation": {"at 27° from c": 2.6, "along b": 2.66, "at 39° from a": 2.73}, "birefringence_at_long_wavelengths": 0.061, "birefringence_at_589_nm": 0.125, "abbe_number": null, "onset_of_direct_absorption_at_1_per_μm_eV": 2.48, "onset_above_band_gap_eV": 0.2, "onset_of_direct_absorption_at_10_per_μm_eV": 3.78, "direct_absorption_at_589_nm_per_μm": 0, "efficiency_of_an_ideal_solar_cell_0.5_μm_thick_by_direct_absorption_percent": 12.6}, "structure": {"cell": {"a": 11.957, "b": 10.953, "c": 6.369, "beta": 102.04}, "sites": [["In", "4e", 0, 0.2326, 0.25], ["Ga", "8f", 0.192, 0.0935, 0.8027], ["Al", "4e", 0, 0.5976, 0.25], ["S", "8f", 0.1085, 0.4213, 0.1141], ["S", "8f", 0.1273, 0.2663, 0.6228], ["S", "8f", 0.1314, 0.0768, 0.1133]], "relaxed_in": "r²SCAN", "starting_structure": "a calculated one from the Alexandria database"}, "ground_state": {"method": "r²SCAN", "program": "dft", "energy_above_hull_meV_per_atom": 43, "magnetic_order": "none"}, "notes_on_the_results": {"notes": ["Every transition is moved up by 0.53 eV, which makes the least direct gap 2.28 eV, as in HSE06. That is also its band gap.", "The transition across r²SCAN's least direct gap, at Γ, is allowed: its Kane energy 2|p|²/m is 1.82 eV, as a mean over polarisations.", "Some polarisation reaches 1 per μm at 2.31 eV, and at 2.96 eV all of them do, a spread of 0.65 eV. The first polarisation lies nearly perpendicular to the bc plane and the last at 16° from c, 82° apart.", "Up to 9 eV, the mean ε₂, smoothed by 0.1 eV, has a peak of 11 at 6.6 eV.", "The mean index rises by 0.1522 from 656 to 486 nm, for an Abbe number of 10.9, which doesn't count, since the crystal absorbs at or near those wavelengths.", "Sunlight (AM1.5G) offers 9.3 mA/cm² above the band gap of 2.28 eV, of which a film 500 nm thick on a mirror, with no reflection at its front, absorbs 6.9. With only the radiative loss of a perfect absorber with that gap, a film's efficiency would be 12.6%."]}, "run_times": {"this_property": ["HSE06 single point with band energies (20 atoms, 30 k-points, bands at 6 k-points): 36 s on 16 vCPUs (AMD EPYC).", "r²SCAN single point with independent-particle optics (20 atoms, 48 k-points, 12-point k-mesh for the optics, 156 bands, k·p interpolation between the k-points): 72 s on 4 vCPUs (AMD EPYC).", "r²SCAN single point with independent-particle optics (20 atoms, 48 k-points, 1 k-point for the optics, 33 empty bands): 25 s on 4 vCPUs (AMD EPYC).", "Together these used 16 vCPU-minutes."]}}